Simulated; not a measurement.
{"formula": "LiTl", "space_group": "Cmce", "property": "electric field gradients and quadrupole couplings", "method": {"name": "r²SCAN", "program": "dft", "known_error": "In our tests on 74 crystals, 83 quadrupole couplings of various elements lay typically 10% from the measured ones, and within 25% four times in five, though small ones can be far off."}, "notes": ["The gradients are for atoms at rest. Vzz is the tensor's principal value of largest size. A coupling is the size of eQVzz/h, for the isotope's tabulated quadrupole moment Q (Stone, IAEA, INDC(NDS)-0833, 2021). A site's number counts its element's sites in the structure's order.", "Spin–orbit coupling is left out, which can move the gradients at and beside Tl. In our tests it moved some heavy elements' by next to nothing, and Bi's in Bi₂Se₃ by over half.", "We haven't compared a gradient at Tl1 and Tl2 with measurement, so the known error doesn't cover it."], "caution": "Some of these results are doubtful; see the notes after them.", "structure": {"cell": {"a": 11.557, "b": 11.978, "c": 7.723}, "sites": [["Li", "8d", 0.1536, 0, 0], ["Li", "8e", 0.25, 0.1755, 0.25], ["Li", "8f", 0, 0.1945, 0.9084], ["Tl", "8f", 0, 0.0907, 0.2428], ["Tl", "16g", 0.1417, 0.1228, 0.6013]], "relaxed_in": "r²SCAN", "starting_structure": "a calculated one from the Materials Project"}, "values": {"sites": {"Li1": {"Vzz_1e21_V_per_m2": -0.06, "asymmetry": 0.76, "Vzz_axis": "along a", "isotope": "7Li", "quadrupole_coupling_size_MHz": 0.055, "highest_NQR_line_MHz": 0.03}, "Li2": {"Vzz_1e21_V_per_m2": -0.03}, "Li3": {"Vzz_1e21_V_per_m2": 0.06, "asymmetry": 0.22, "Vzz_axis": "along a", "isotope": "7Li", "quadrupole_coupling_size_MHz": 0.061, "highest_NQR_line_MHz": 0.031}, "Tl1": {"Vzz_1e21_V_per_m2": 13.2, "asymmetry": 0.57}, "Tl2": {"Vzz_1e21_V_per_m2": -10.1, "asymmetry": 0.41}}}, "ground_state": {"method": "r²SCAN", "program": "dft", "energy_above_hull_meV_per_atom": 86, "magnetic_order": "none"}, "notes_on_the_results": {"notes": ["At Tl1 and Tl2, a coarser mesh of k-points may change the gradient by up to a quarter, or by 0.04 × 10²¹ V/m² where it is small.", "At Li2 the asymmetry comes out as 0.53, with Vzz at 69° to its shortest bond (to Tl), and 7Li's coupling and highest NQR line as 0.032 and 0.017 MHz. Only Vzz is given as a value, and it shows only that the gradient is near zero, since in a metal so small a one may be mostly the k-mesh's noise.", "The remaining notes are on the crystal's structure and ground state.", "The crystal's relaxation moved far from the starting structure.", "The crystal lies 86 meV per atom above another structure of this formula, a measured one (COD 1537705) in space group Pm-3m."]}, "run_times": {"this_property": ["r²SCAN single point with electric field gradients, 2 runs (24 atoms): 20 s (360 k-points) and 27 s (180 k-points) on 16 vCPUs."]}}